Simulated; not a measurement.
{"material": "amorphous Y₂O₃", "defect": "interstitial Mg", "method": "These results are calculated by density functional theory, in the hybrid HSE06 unless a key names another functional. The film is modelled by 6 periodic cells, with no surface, which were chosen from 12 for a low energy and a wide gap. First the learned potential PET-MAD-S 1.6 quenched them from the melt at about 600 K/ps, with springs to keep hot anions from pairing. r²SCAN then aged each by keeping whichever of over 100 local disturbances lowered it, and r²SCAN+rVV10 relaxed it to zero stress. Plain r²SCAN then relaxed its atoms once more. Each site is a random hollow of a cell. The film only relaxes about the defect, and isn't melted or annealed with it, so an impurity that was there during growth may be bonded otherwise. The search can move the defect by a bond or more, and to another place at each charge. Our plane-wave PAW DFT code relaxed each charge at fixed volume and spin, first in r²SCAN (500 eV) from distorted starts and from the neighbouring charges' structures, and then in HSE06 (450 eV) from the best of those, at the k-point (¼, ¼, ¼), with Γ too for the band edges. Spin–orbit coupling and zero-point motion are left out. Charged cells have Kumagai and Oba's correction, and vertical levels that of Gake et al., both in our own code, with the film's dielectric constants from perturbation theory in r²SCAN, at Γ in one to three of its cells.", "known_error": "In our tests, mostly on vacancies, H and main-group guests in oxides and nitrides, a site's thermodynamic level in HSE06 moved by 0.05 eV in VASP at the same structures (root mean square), by 0.2 in a cell four times as large, and by 0.2 with 60% more starts, which moved a mean of six sites by 0.1. Most hardly moved, and a few by 1 eV or more. Those starts moved HSE06's vertical levels by 0.4 eV, and formation energies in both HSE06 and r²SCAN by 0.2, apart from two sites in Si₃N₄. Where we compared them, HSE06's gaps of such cells lay from about 1.5 eV under measured ones (SiO₂ and AlN) to about 1 over (Nb₂O₅), so whether a level near an edge is in a real film's gap isn't settled.", "check_against_measurements": "In HSE06, eleven vertical levels in amorphous oxides were 0.9 eV from measured absorption, photoemission and detrapping energies (root mean square), which misses our bar of 0.6, though an absorption also has the attraction that these leave out. The error in a change was 1.2 eV, against 2.1 for predicting none. HSE06's thermodynamic levels in two silicate glasses failed against redox potentials in melts: under 80% of pairs were in order, and changes were worse than predicting none. A melt compensates each charge and these cells don't, and the errors follow the defect's charge, by about 1 eV for each unit.", "definitions": "A level is the Fermi level at which two relaxed charges are equal in energy, whatever barrier lies between them. A vertical level keeps the atoms of its first charge, and has no attraction between electron and hole. Each method's edges are its own highest filled and lowest empty levels of the same cell with nothing added. They can be tail states, and they and the film's own traps can lie on the miscoordinated atoms that a fast quench leaves. U is the level at which a charge gains an electron less that at which it loses one. It is given only at sites where every carrier is on or beside the defect, and the spin on the Mg changes in both steps with no bond between anions made or broken, so its mean needn't be the difference of the mean levels. A carrier counts as spread if under about half of it lies in a sphere of 15 atoms' volume. So small a cell can't hold a shallow, hydrogen-like state. A state with no unpaired electron is spin-restricted. Each method has its own state of each charge, which is the lowest that it found, except that one with a spread carrier has to be 0.7 eV lower to count, and one with a carrier trapped elsewhere 0.5 eV. Charges that weren't tried can be lower, as the film itself can trap further carriers. A bond is any contact within 0.45 Å of the covalent radii's sum that no third atom bridges at over 80°. Formation energies have the Fermi level at the method's own valence edge, and exchange atoms with hcp Mg. They leave out what the glass itself gained, where undoing the defect shows a gain. If the Mg held all the change, its formal valence would be the charge. An atom's spin or share is that in its Voronoi cell.", "charges_tried": ["+2", "+1", "0"], "site": "4 of 6", "place_angstrom": [6.91, 10.15, 8.36], "the_host_cells_atoms_by_number_of_bonds_in_r2scan": {"O": {"3": 7, "4": 48, "5": 8}, "Y": {"5": 6, "6": 29, "7": 7}}, "structure_before_relaxing_made_from_the_r2scan_host": {"lattice_angstrom": [[11.594, -0.158, -0.03], [-0.158, 11.712, -0.091], [-0.03, -0.091, 11.628]], "positions_angstrom": {"O1": [4.39, 6.68, 3.9], "O2": [10.88, 5.79, 2.07], "O3": [1.93, 5.05, 7.48], "O4": [9.68, 0.1, 11.37], "O5": [0.72, 8.98, 9.62], "O6": [5.37, 1.79, 9.56], "O7": [0.29, 10.9, 3.52], "O8": [0.18, 8.76, 1.19], "O9": [7.73, 2.77, 11.01], "O10": [10.01, 2.57, 5.03], "O11": [1.14, 5.57, 4.32], "O12": [6.66, 1.87, 1.87], "O13": [0.48, 2.6, 2.66], "O14": [7.68, 0.02, 6.76], "O15": [8.54, 6.79, 9.41], "O16": [3.58, 3.66, 2.06], "O17": [2.38, 5.71, 10.26], "O18": [1.54, 11.53, 9.18], "O19": [6.56, 8.72, 9.88], "O20": [8.72, 8.84, 0.97], "O21": [1.76, 1.7, 5.58], "O22": [1.97, 10.77, 6.44], "O23": [4.76, 10.24, 6.23], "O24": [10.82, 11.15, 5.95], "O25": [6.28, 10.77, 0.53], "O26": [9.21, 3.2, 2.23], "O27": [9.63, 9.56, 9.36], "O28": [0.84, 0.33, 0.73], "O29": [6.23, 0.5, 4.26], "O30": [7.48, 0.05, 9.66], "O31": [5.68, 4.64, 11.5], "O32": [7.42, 6.74, 3.65], "O33": [5.56, 7.8, 0.81], "O34": [5.82, 6.02, 9.13], "O35": [4.19, 10.88, 9.27], "O36": [10.77, 8.25, 3.87], "O37": [3.43, 8.11, 9.63], "O38": [5.31, 9.52, 3.33], "O39": [3.22, 0.29, 3.03], "O40": [2.27, 8.83, 3.68], "O41": [8.28, 9.53, 3.79], "O42": [7.39, 3.72, 4.83], "O43": [11.19, 6.35, 10.61], "O44": [7.76, 6.03, 6.47], "O45": [10.81, 8.04, 6.69], "O46": [4.17, 4.03, 8.59], "O47": [10.67, 3.0, 10.52], "O48": [2.32, 2.97, 11.19], "O49": [10.62, 0.36, 8.65], "O50": [9.75, 0.49, 2.88], "O51": [7.94, 8.93, 6.53], "O52": [10.19, 5.5, 5.2], "O53": [8.29, 3.45, 8.44], "O54": [8.42, 5.64, 0.22], "O55": [2.51, 6.45, 1.53], "O56": [10.79, 5.18, 8.13], "O57": [5.07, 7.06, 6.66], "O58": [4.27, 4.22, 5.29], "O59": [1.73, 2.42, 8.47], "O60": [4.15, 0.89, 0.37], "O61": [2.11, 7.94, 6.68], "O62": [3.02, 9.3, 0.65], "O63": [4.23, 1.31, 7.05], "Y64": [3.68, 6.21, 8.37], "Y65": [5.33, 0.02, 2.38], "Y66": [9.11, 1.6, 9.6], "Y67": [3.55, 0.23, 5.35], "Y68": [3.92, 8.02, 2.21], "Y69": [0.77, 7.26, 2.89], "Y70": [1.0, 4.16, 9.49], "Y71": [9.22, 10.59, 7.34], "Y72": [4.72, 9.48, 10.86], "Y73": [3.13, 3.23, 6.86], "Y74": [3.54, 4.79, 0.21], "Y75": [6.14, 3.82, 9.36], "Y76": [6.92, 7.51, 7.88], "Y77": [3.85, 8.34, 5.41], "Y78": [7.03, 8.42, 2.4], "Y79": [6.1, 5.54, 5.08], "Y80": [0.47, 6.19, 6.41], "Y81": [2.49, 9.68, 8.36], "Y82": [11.37, 10.82, 10.29], "Y83": [10.52, 1.73, 1.11], "Y84": [9.99, 10.01, 2.58], "Y85": [6.73, 6.69, 10.93], "Y86": [9.45, 4.77, 9.9], "Y87": [1.67, 7.62, 11.09], "Y88": [0.85, 0.73, 7.45], "Y89": [3.23, 1.34, 9.87], "Y90": [10.04, 7.06, 0.66], "Y91": [11.47, 1.03, 4.34], "Y92": [8.06, 10.09, 10.83], "Y93": [10.78, 4.19, 3.5], "Y94": [8.01, 1.88, 3.8], "Y95": [0.48, 9.55, 5.36], "Y96": [1.67, 10.49, 1.93], "Y97": [2.44, 1.93, 1.51], "Y98": [6.29, 1.05, 11.37], "Y99": [8.94, 4.13, 6.38], "Y100": [6.71, 10.37, 5.14], "Y101": [7.39, 3.91, 1.21], "Y102": [3.11, 4.91, 3.69], "Y103": [10.52, 7.62, 8.84], "Y104": [9.03, 7.47, 5.1], "Y105": [5.82, 0.15, 8.03], "Mg106": [6.91, 10.15, 8.36]}}, "gap_in_hse06_ev": 5.15, "gap_in_r2scan_ev": 4.18, "levels": [{"charges": "+2/+1", "above_valence_edge_in_hse06_ev": 4.66, "below_conduction_edge_in_hse06_ev": 0.49, "above_valence_edge_in_r2scan_ev": 3.9}, {"charges": "+1/0", "above_valence_edge_in_hse06_ev": 4.95, "below_conduction_edge_in_hse06_ev": 0.2, "above_valence_edge_in_r2scan_ev": 4.11}], "vertical_levels": [{"from_charge": "+1", "to_charge": "+2", "above_valence_edge_in_hse06_ev": 3.38, "below_conduction_edge_in_hse06_ev": 1.77}, {"from_charge": "0", "to_charge": "+1", "above_valence_edge_in_hse06_ev": 2.98, "below_conduction_edge_in_hse06_ev": 2.17}], "u_by_charge_in_hse06_ev": {"+1": 0.29}, "states_in_hse06": [{"charge": "+2", "unpaired_electrons": 0, "lowest_of_the_charges_tried_at_fermi_levels": "below 4.66 eV", "formation_energy_in_r2scan_ev": -4.0, "correction_included_in_hse06_ev": 0.6, "bonds_of_the_added_Mg": "O at 1.94, O at 2.04, O at 2.05, O at 2.10, O at 2.14 Å", "unpaired_electrons_tried_in_either_method": [0], "starts": {"HSE06": 1, "r²SCAN": 7}, "largest_force_ev_per_angstrom": 0.017, "relaxed_positions_of_atoms_that_moved_over_0.15_angstrom": {"O6": [5.18, 1.87, 9.58], "O14": [7.66, -0.29, 7.19], "O20": [8.73, 8.86, 1.18], "O24": [10.93, 11.22, 5.81], "O27": [9.35, 9.61, 9.35], "O29": [6.56, 0.4, 4.26], "O30": [7.3, -0.05, 9.81], "O34": [5.68, 6.09, 9.3], "O41": [8.33, 9.42, 4.06], "O45": [10.69, 8.32, 6.78], "O46": [4.37, 4.16, 8.26], "O51": [7.82, 8.87, 6.85], "O63": [4.34, 1.41, 6.74], "Y71": [9.55, 10.42, 7.13], "Y76": [6.86, 7.19, 7.87], "Y78": [7.03, 8.37, 2.58], "Y84": [10.03, 9.95, 2.77], "Y89": [3.08, 1.27, 10.04], "Y92": [8.06, 10.19, 11.23], "Y94": [8.12, 1.88, 3.7], "Y105": [5.6, 0.33, 8.0], "Mg106": [7.39, 9.99, 8.57]}}, {"charge": "+1", "unpaired_electrons": 1, "carriers": "on or beside the defect", "lowest_of_the_charges_tried_at_fermi_levels": "above 4.66 eV and below 4.95 eV", "formation_energy_in_r2scan_ev": -0.1, "correction_included_in_hse06_ev": 0.21, "bonds_of_the_added_Mg": "O at 1.99, O at 2.07, O at 2.12, O at 2.22, O at 2.23 Å", "atoms_with_most_spin": [{"atom": "Mg106", "spin": 0.29}, {"atom": "Y105", "spin": 0.12, "from_the_added_atom_angstrom": 2.8, "bonds": "O at 2.11, O at 2.21, O at 2.27, O at 2.34, O at 2.49, O at 2.63 Å"}], "other_minima": [{"uncorrected_energy_over_this_in_hse06_ev": -0.29, "unpaired_electrons": 1, "carriers": "some trapped elsewhere in the film"}], "unpaired_electrons_tried_in_either_method": [1], "starts": {"HSE06": 2, "r²SCAN": 14}, "largest_force_ev_per_angstrom": 0.017, "relaxed_positions_of_atoms_that_moved_over_0.15_angstrom": {"O6": [5.19, 1.85, 9.57], "O14": [7.7, -0.29, 7.17], "O15": [8.44, 6.65, 9.37], "O19": [6.74, 8.78, 10.09], "O20": [8.76, 8.87, 1.2], "O23": [4.61, 10.3, 6.06], "O24": [10.91, 11.21, 5.81], "O27": [9.37, 9.61, 9.36], "O29": [6.59, 0.37, 4.25], "O30": [7.29, -0.06, 9.82], "O34": [5.66, 6.11, 9.29], "O35": [4.03, 10.96, 9.33], "O41": [8.32, 9.41, 4.04], "O45": [10.78, 8.24, 6.78], "O46": [4.34, 4.16, 8.29], "O51": [7.97, 8.8, 6.8], "O57": [5.02, 6.92, 6.61], "O58": [4.24, 4.17, 5.15], "O63": [4.31, 1.38, 6.79], "Y66": [9.0, 1.5, 9.54], "Y71": [9.53, 10.42, 7.16], "Y76": [6.83, 7.22, 7.84], "Y78": [7.04, 8.35, 2.56], "Y84": [10.02, 9.95, 2.79], "Y89": [3.07, 1.27, 10.04], "Y92": [8.06, 10.19, 11.25], "Y94": [8.12, 1.86, 3.7], "Y98": [6.15, 1.09, 11.38], "Y100": [6.69, 10.31, 5.3], "Y103": [10.38, 7.62, 8.9], "Y105": [5.59, 0.24, 8.03], "Mg106": [7.3, 9.94, 8.58]}}, {"charge": "0", "unpaired_electrons": 0, "carriers": "on or beside the defect", "lowest_of_the_charges_tried_at_fermi_levels": "above 4.95 eV", "formation_energy_in_r2scan_ev": 4.01, "bonds_of_the_added_Mg": "O at 1.95, O at 2.06, O at 2.12, O at 2.20, Y at 3.00 Å", "other_minima": [{"uncorrected_energy_over_this_in_hse06_ev": -0.36, "unpaired_electrons": 2, "carriers": "some trapped elsewhere in the film"}, {"uncorrected_energy_over_this_in_hse06_ev": -0.21, "unpaired_electrons": 0, "carriers": "some trapped elsewhere in the film"}], "unpaired_electrons_tried_in_either_method": [0, 2], "starts": {"HSE06": 3, "r²SCAN": 21}, "largest_force_ev_per_angstrom": 0.022, "relaxed_positions_of_atoms_that_moved_over_0.15_angstrom": {"O1": [4.55, 6.61, 3.7], "O2": [11.03, 5.71, 2.07], "O14": [7.76, -0.35, 7.16], "O15": [8.35, 6.64, 9.27], "O17": [2.21, 5.73, 10.29], "O19": [6.66, 8.86, 10.14], "O20": [8.68, 8.85, 1.29], "O24": [10.95, 11.21, 5.83], "O25": [6.2, 10.88, 0.63], "O27": [9.4, 9.64, 9.48], "O29": [6.58, 0.34, 4.28], "O30": [7.34, -0.06, 9.83], "O32": [7.82, 6.36, 3.36], "O33": [5.67, 7.85, 0.92], "O34": [5.67, 6.11, 9.23], "O36": [10.88, 8.12, 3.99], "O41": [8.44, 9.4, 4.1], "O43": [10.95, 6.53, 10.72], "O44": [7.79, 5.84, 6.4], "O45": [10.7, 8.29, 6.76], "O51": [6.49, 7.96, 5.2], "O56": [10.86, 5.31, 8.24], "O57": [4.8, 6.68, 6.7], "O63": [4.33, 1.38, 6.86], "Y65": [5.41, 0.0, 2.52], "Y71": [9.58, 10.43, 7.16], "Y76": [6.75, 7.17, 7.64], "Y77": [4.12, 8.22, 5.37], "Y78": [6.97, 8.22, 2.79], "Y79": [6.17, 5.48, 4.91], "Y84": [10.05, 9.91, 2.79], "Y90": [9.93, 7.0, 0.9], "Y92": [8.07, 10.2, 11.35], "Y94": [8.12, 1.83, 3.71], "Y95": [0.66, 9.48, 5.36], "Y99": [8.93, 3.98, 6.33], "Y100": [6.71, 10.19, 5.31], "Y103": [10.29, 7.65, 8.9], "Y104": [9.04, 7.31, 5.08], "Y105": [5.69, 0.25, 8.01], "Mg106": [7.45, 9.9, 8.7]}}]}